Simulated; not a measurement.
{"formula": "Pt2AuIn", "space_group": "P4/mmm", "property": "plasma frequency and Fermi velocity", "method": {"name": "r²SCAN", "program": "The DFT code and BoltzTraP2 26.3.1", "known_error": "In our tests on 28 metals, its plasma frequencies missed the measured ones by 13% in the median and were mostly too high, most of all in the magnets Fe and FeSn, at 1.7 and 2.6 times the measured."}, "notes": ["BoltzTraP2 interpolated the bands from 1728 irreducible k-points. The sums over the Fermi surface are at 300 K, without spin–orbit coupling. The plasma frequency is Drude's, unscreened. All electrons are taken to have one mean free path λ, which isn't calculated. Correlations that make electrons heavier are left out."], "structure": {"cell": {"a": 4.13, "c": 3.929}, "sites": [["Pt", "2e", 0, 0.5, 0.5], ["Au", "1a", 0, 0, 0], ["In", "1c", 0.5, 0.5, 0]], "relaxed_in": "r²SCAN", "starting_structure": "a calculated one from the Alexandria database"}, "values": {"plasma_frequency_eV": 3.33, "rms_fermi_velocity_1e5_m_per_s": 6.27, "resistivity_times_mean_free_path_1e-16_ohm_m2": 29.3, "lowest_plasma_frequency_eV": 3.1, "highest_plasma_frequency_eV": 3.74, "resistivity_times_mean_free_path_along_best_axis_1e-16_ohm_m2": 26.1, "resistivity_times_mean_free_path_along_worst_axis_1e-16_ohm_m2": 31.1}, "ground_state": {"method": "r²SCAN", "program": "dft", "energy_above_hull_meV_per_atom": 11, "magnetic_order": "none"}, "notes_on_the_results": {"notes": ["The plasma frequency is 3.10 eV in the ab plane and 3.74 along c, with a root mean square of 3.33. On their own k-mesh, these sums have 0.18 states per eV and atom at the Fermi level.", "The resistivity times λ is 31.1 × 10⁻¹⁶ Ω m² in the ab plane and 26.1 along c, with a harmonic mean of 29.3."]}, "run_times": {"this_property": ["r²SCAN single point with band energies, 6 runs (4 atoms, 640 k-points): from 8 s (bands at 320 k-points) to 17 s (bands at 693 k-points) on 4 vCPUs (AMD EPYC), summing to 69 s.", "r²SCAN single point with band energies (4 atoms, 640 k-points, bands at 1,728 k-points): 5 s on 16 vCPUs (AMD EPYC).", "BoltzTraP2, band interpolation and Boltzmann transport, 4 runs (4 atoms, 4 bands): from 6 s (115 irreducible k-points) to 26 s (1,728 irreducible k-points) on 4 vCPUs (AMD EPYC), summing to 49 s.", "Together these used 9.2 vCPU-minutes."]}}